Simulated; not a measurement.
{"formula": "Sr2Mg2As3", "space_group": "C2/m", "property": "dielectric response", "method": {"name": "r²SCAN perturbation theory for the field, and r²SCAN+rVV10 finite displacements for the vibrations, at 0 K", "program": "dft", "known_error": "In our tests against measurements, in r²SCAN, electronic permittivities of main-group and closed-shell compounds were typically 4% too high (65 crystals), and static ones under 20 were 4% off (85, mostly measured at room temperature)."}, "notes": ["In our tests on crystals that have gaps under 1.5 eV and no Pb or Bi, the electronic permittivity was up to 40% off.", "The indices and the reflectance, at normal incidence, hold well below the gap and above the vibrations, and the polarisability is by Clausius and Mossotti's relation. A single permittivity is a mean over directions, and the single index and the reflectance follow from the mean electronic permittivity. The principal indices are listed lowest first, and the birefringence is their spread.", "Tensors have x along a and y in the plane of a and b, and a Born tensor is that of the atom at its site's listed position, with a row for each direction of the field. An element's sites are numbered in the structure's order.", "The listed frequencies are harmonic, at Γ and transverse, with each degenerate set given once. Stability away from Γ wasn't calculated."], "caution": "Some of these results are doubtful; see the notes after them.", "structure": {"cell": {"a": 16.411, "b": 4.413, "c": 12.309, "beta": 126.12}, "sites": [["Sr", "4i", 0.1134, 0, 0.4629], ["Sr", "4i", 0.2304, 0, 0.8311], ["Mg", "4i", 0.0878, 0, 0.156], ["Mg", "4i", 0.4595, 0, 0.1829], ["As", "4i", 0.1172, 0, 0.9654], ["As", "4i", 0.3463, 0, 0.6953], ["As", "4i", 0.4256, 0, 0.3782]], "relaxed_in": "r²SCAN+rVV10", "starting_structure": "a calculated one, made by putting other elements into a structure from the Materials Project or the Crystallography Open Database and relaxing it with the learned potential PET-OMat"}, "values": {"static_permittivity": 14.7, "electronic_permittivity": 8.31, "ionic_permittivity": 6.43, "refractive_index": 2.88, "principal_refractive_indices": [2.818, 2.839, 2.988], "birefringence": 0.17, "reflectance_below_the_gap": 0.235, "electronic_polarisability_Å3_per_formula_unit": 30.5, "static_permittivity_tensor": [[14.9, 0, 0.8], [0, 14.0, 0], [0.8, 0, 15.4]], "electronic_permittivity_tensor": [[8.04, 0, 0.29], [0, 8.06, 0], [0.29, 0, 8.83]], "born_charges_e": [{"site": "Sr1", "mean": 2.43, "tensor": [[2.51, 0, 0.01], [0, 2.45, 0], [-0.11, 0, 2.34]]}, {"site": "Sr2", "mean": 2.38, "tensor": [[2.47, 0, 0.15], [0, 2.18, 0], [0.54, 0, 2.47]]}, {"site": "Mg1", "mean": 1.69, "tensor": [[1.77, 0, -0.14], [0, 1.79, 0], [-0.17, 0, 1.51]]}, {"site": "Mg2", "mean": 1.67, "tensor": [[1.6, 0, 0.07], [0, 1.68, 0], [-0.36, 0, 1.73]]}, {"site": "As1", "mean": -3.0, "tensor": [[-3.0, 0, -0.12], [0, -2.83, 0], [-0.1, 0, -3.15]]}, {"site": "As2", "mean": -2.92, "tensor": [[-3.21, 0, -0.06], [0, -2.93, 0], [-0.01, 0, -2.61]]}, {"site": "As3", "mean": -2.26, "tensor": [[-2.14, 0, 0.09], [0, -2.35, 0], [0.21, 0, -2.29]]}], "infrared_active_frequencies_cm-1": [79, 82, 97, 100, 122, 123, 128, 130, 133, 147, 151, 176, 207, 237, 256, 276, 286, 306], "permittivity_that_each_adds": [0.18, 0.02, 0.0, 0.45, 1.06, 0.44, 1.15, 0.11, 0.29, 0.77, 0.22, 0.13, 0.2, 0.42, 0.58, 0.02, 0.22, 0.15], "other_optical_frequencies_cm-1": [68, 78, 81, 94, 99, 99, 105, 106, 123, 126, 134, 150, 167, 175, 209, 234, 249, 261, 274, 279, 324], "highest_polar_longitudinal_frequency_cm-1": 316}, "ground_state": {"method": "r²SCAN+rVV10", "program": "dft", "energy_above_hull_meV_per_atom": 26, "magnetic_order": "none"}, "notes_on_the_results": {"notes": ["The least direct gap is only 0.79 eV in r²SCAN+rVV10, whose gaps are usually too narrow, so the electronic permittivity and the figures that grow with it may be too large. In our tests r²SCAN's ε∞ was 7% above measurement in GaAs, but 29% in Cu₂O, whose band edge has d states.", "Of the 6.43 that the ions add to the mean permittivity, 1.15 comes from the vibration at 128 cm⁻¹ (kinetic energy 58% Sr and 39% As), 1.06 from that at 122 cm⁻¹ (59% As and 37% Sr) and 0.77 from that at 147 cm⁻¹ (60% As and 37% Sr). The lowest vibration that adds 0.1 or more is at 79 cm⁻¹ (73% Sr and 20% As), and adds 0.18. The polar vibrations' mean frequency, weighted by what each adds and taken over inverse squares, is 136 cm⁻¹.", "The lowest optical vibration's kinetic energy is 69% As and 30% Sr, and the highest one's 87% Mg and 11% As.", "The structure's symmetry forbids piezoelectricity.", "The remaining notes are on the crystal's structure and ground state.", "At its size, the gap in r²SCAN+rVV10 is typically 20 to 40% too narrow, by our tests, and can be under half the real one."]}, "run_times": {"this_property": ["r²SCAN+rVV10 finite-difference Γ-point phonons with their ground state (14 atoms, 120 k-points): 3.0 min on 16 vCPUs (AMD EPYC).", "r²SCAN DFPT permittivity and Born charges with their ground state (14 atoms, 120 k-points, further k-points of its own for the field's response): 7.5 min on 16 vCPUs (Intel Xeon).", "Together these used 2.8 vCPU-hours."]}}